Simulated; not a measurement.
{"formula": "Ac5Nb2O12", "space_group": "C2/m", "property": "electric field gradients and quadrupole couplings", "method": {"name": "r²SCAN", "program": "dft", "known_error": "In our tests on 74 crystals, none a known magnet or with a U, 83 quadrupole couplings lay typically 10% from the measured ones, but small ones can be far off, and in four salts with nearly degenerate d orbitals Fe's Mössbauer splittings were mostly 1.6 to 3 times too large."}, "notes": ["The gradients are for atoms at rest. Vzz is the tensor's principal value of largest size. A coupling is the size of eQVzz/h, for the isotope's tabulated quadrupole moment Q (Stone, IAEA, INDC(NDS)-0833, 2021). A site's number counts its element's sites in the structure's order.", "The gradients are those of the magnetic state, whose order, uneven filling of the orbitals or slight distortion can give a site a gradient or an asymmetry that the structure's symmetry forbids. Where it makes a site's atoms differ, the largest is given. An NQR line leaves out the hyperfine field of that order, which would split it.", "The values leave out spin–orbit coupling.", "The remaining notes are on the crystal's structure and ground state.", "r²SCAN can choose the wrong magnetic order, or give one to a crystal that really has none."], "caution": "Some of these results are doubtful; see the notes after them.", "values": {"sites": {"Ac1": {"Vzz_1e21_V_per_m2": -43.2, "asymmetry": 0.0}, "Ac2": {"Vzz_1e21_V_per_m2": -4.61, "asymmetry": 0.39}, "Ac3": {"Vzz_1e21_V_per_m2": 6.69, "asymmetry": 0.75}, "Nb": {"Vzz_1e21_V_per_m2": -9.43, "asymmetry": 0.43, "Vzz_axis": "towards a neighbouring O", "isotope": "93Nb", "quadrupole_coupling_size_MHz": 73.0, "highest_NQR_line_MHz": 12.0}, "O1": {"Vzz_1e21_V_per_m2": 2.4, "asymmetry": 0.96, "isotope": "17O", "quadrupole_coupling_size_MHz": 1.49, "highest_NQR_line_MHz": 0.396}, "O2": {"Vzz_1e21_V_per_m2": 2.75, "asymmetry": 0.73, "isotope": "17O", "quadrupole_coupling_size_MHz": 1.7, "highest_NQR_line_MHz": 0.47}, "O3": {"Vzz_1e21_V_per_m2": 1.5, "asymmetry": 0.85, "isotope": "17O", "quadrupole_coupling_size_MHz": 0.928, "highest_NQR_line_MHz": 0.252}, "O4": {"Vzz_1e21_V_per_m2": -0.8, "asymmetry": 0.09, "isotope": "17O", "quadrupole_coupling_size_MHz": 0.496, "highest_NQR_line_MHz": 0.149}}}, "structure": {"cell": {"a": 13.327, "b": 6.254, "c": 8.128, "beta": 107.38}, "sites": [["Ac", "2a", 0, 0, 0], ["Ac", "4i", 0.3087, 0, 0.6666], ["Ac", "4i", 0.3116, 0, 0.1431], ["Nb", "4h", 0, 0.231, 0.5], ["O", "4i", 0.0017, 0, 0.6795], ["O", "4i", 0.4985, 0, 0.6629], ["O", "8j", 0.1535, 0.259, 0.5748], ["O", "8j", 0.1565, 0.2497, 0.0807]], "relaxed_in": "r²SCAN", "starting_structure": "a calculated one from the Alexandria database"}, "ground_state": {"method": "r²SCAN", "program": "dft", "energy_above_hull_meV_per_atom": 8, "magnetic_order": "antiferromagnetic"}, "notes_on_the_results": {"notes": ["By Löwdin's projections, Nb's d orbitals hold 3.16 electrons, and dxy + dx²−y² − (dxz + dyz)/2 − dz² is +0.20, with z along the axis of Vzz. These counts move charge from anions to cations, so they compare only between sites with like neighbours, and to about 0.03 electron. A positive imbalance makes Vzz more positive, but uneven p orbitals, which aren't counted, often outweigh it.", "We haven't compared a gradient at Ac1, Ac2 and Ac3 with measurement, so the known error doesn't cover it.", "Where the asymmetry is near 1, Vzz's sign and axis say little.", "The remaining notes are on the crystal's structure and ground state.", "Where a spin is spread over several atoms, as here, the gap in r²SCAN was typically about half of HSE06's in our tests."]}, "run_times": {"this_property": ["r²SCAN single point with electric field gradients (38 atoms, 72 k-points, spin-polarised): 2.2 min on 16 vCPUs (Intel Xeon).", "r²SCAN single point (38 atoms, 72 k-points, spin-polarised): 3.1 min on 16 vCPUs (Intel Xeon).", "Together these used 85 vCPU-minutes."]}}